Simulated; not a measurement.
{"formula": "Ta3Nb4V", "space_group": "P4/mmm", "property": "relaxed structure and formation energy", "method": {"name": "r²SCAN", "program": "dft", "known_error": "On magnetic metals in our tests, it missed measured formation enthalpies by 0.08 eV per atom and volumes by 2% on average. Its competing phases and elements may have used any of our builds. Put on one zero, their energies agreed within 0.13 meV per atom in nine of ten, but about one magnetic run in fifty ended in another state."}, "notes": ["A learned potential took the relaxation's first steps, and DFT finished it. No distortion of lower symmetry was looked for, except any that an order of spins or orbitals brings, so the crystal may be unstable against one.", "The values with spin–orbit coupling rest on a further run, with no atom moved and the spins started along c. All the others leave it out.", "The hull is built from a list of measured and predicted phases of these elements, in the same method. Most of those were relaxed by a learned potential and then loosely by DFT, which in a few left the potential's cell as it was.", "In our tests the cohesive energies of 22 transition metals missed by 0.4 eV per atom on average, and a compound carries its elements' errors in proportion.", "The states at the Fermi level are averaged over about 0.1 eV.", "A label such as Ta1 counts that element's sites, in the structure's order.", "The formation energy is relative to bcc Ta, bcc Nb and bcc V.", "Our list of phases has no other structure of this formula, so none was compared.", "r²SCAN can give a metal moments that are too large, or that the real one lacks, and can choose the wrong order."], "structure": {"cell": {"a": 3.286, "c": 13.056}, "sites": [["Ta", "1a", 0, 0, 0], ["Ta", "2g", 0, 0, 0.2545], ["Nb", "2h", 0.5, 0.5, 0.1282], ["Nb", "2h", 0.5, 0.5, 0.3821], ["V", "1b", 0, 0, 0.5]], "relaxed_in": "r²SCAN", "before_relaxation": {"source": "a calculated one from the Alexandria database", "space_group": "P4/mmm", "cell": {"a": 3.289, "c": 13.111}, "sites": [["Ta", "1a", 0, 0, 0], ["Ta", "2g", 0, 0, 0.2554], ["Nb", "2h", 0.5, 0.5, 0.1283], ["Nb", "2h", 0.5, 0.5, 0.3838], ["V", "1b", 0, 0, 0.5]]}}, "values": {"formation_energy_eV_per_atom": 0.015, "energy_above_hull_meV_per_atom": 44, "cohesive_energy_eV_per_atom": 6.77, "band_gap_eV": 0.0, "states_at_fermi_level_per_eV_per_atom": 1.29, "unenhanced_sommerfeld_coefficient_mJ_per_K2_per_mol_of_atoms": 3.03, "density_g_per_cm3": 11.37, "volume_Å3_per_atom": 17.62, "magnetic_order": "antiferromagnetic", "kind_of_order_is_decided_in_this_method": true, "net_moment_μB_per_formula_unit": 0.0, "formation_energy_with_spin_orbit_eV_per_atom": 0.013, "band_gap_with_spin_orbit_eV": 0.0, "states_at_fermi_level_with_spin_orbit_per_eV_per_atom": 1.3, "dimensions_of_bonding": 3, "is_polar": false, "nearest_neighbours_Å": {"Nb–V": 2.79, "Ta–Nb": 2.85}, "neighbours": {"Ta1": "8 Nb at 2.86 Å and 6 Ta (4 at 3.29 and 2 at 3.32 Å)", "Ta2": "8 Nb (4 at 2.85 and 4 at 2.86 Å), 1 V at 3.21 Å and 5 Ta (4 at 3.29 and 1 at 3.32 Å)", "Nb1": "8 Ta (4 at 2.85 and 4 at 2.86 Å) and 6 Nb (4 at 3.29, 1 at 3.32 and 1 at 3.35 Å)", "Nb2": "4 V at 2.79 Å, 4 Ta at 2.86 Å and 6 Nb (1 at 3.08, 4 at 3.29 and 1 at 3.32 Å)", "V": "8 Nb at 2.79 Å, 2 Ta at 3.21 Å and 4 V at 3.29 Å"}, "lowest_mixture_of_other_formulas": [{"formula": "Ta2Nb3", "space_group": "C2/m", "share_of_atoms": 0.754, "formation_energy_eV_per_atom": -0.005, "structure_is_by_analogy": true}, {"formula": "TaV2", "space_group": "P6_3/mmc", "share_of_atoms": 0.188, "formation_energy_eV_per_atom": -0.136, "structure_is_by_analogy": true}, {"formula": "Ta3Nb13", "space_group": "Amm2", "share_of_atoms": 0.059, "formation_energy_eV_per_atom": -0.003, "structure_is_from": "Alexandria"}], "energy_above_that_mixture_meV_per_atom": 44}, "notes_on_the_results": {"notes": ["The TaV₂ in the mixture lies 15 meV per atom below a measured form, which is in space group Fd-3m (COD 1527465)."]}, "run_times": {"relaxation_and_ground_state": ["The learned potential PET-OMat, first guess at the structure, which DFT may not use (8 atoms): 10 s on 4 vCPUs (AMD EPYC).", "r²SCAN single point, 7 runs: from 9 s (8 atoms, 256 k-points, light settings) to 37 s (8 atoms, 676 k-points, spin-polarised) on 4 vCPUs (AMD EPYC), summing to 2.8 min.", "r²SCAN single point, 4 runs (spin-polarised): from 12 s (16 atoms, 128 k-points, light settings) to 40 s (32 atoms, 64 k-points, light settings) on 16 vCPUs (AMD EPYC), summing to 85 s.", "r²SCAN relaxation, 3 runs (spin-polarised): from 13 s (8 atoms, 256 k-points, 5 steps) to 30 s (16 atoms, 324 k-points, 4 steps) on 16 vCPUs (AMD EPYC), summing to 63 s.", "r²SCAN single point with band energies (16 atoms, 324 k-points, bands at 102 k-points, spin-polarised): 36 s on 16 vCPUs (AMD EPYC).", "r²SCAN single point with density of states (16 atoms, 147 k-points, 1,176-point k-mesh for the density of states, spin-polarised): 25 s on 16 vCPUs (AMD EPYC).", "r²SCAN+SOC single point with density of states (16 atoms, 147 k-points, 1,176-point k-mesh for the density of states): 96 s on 16 vCPUs (AMD EPYC).", "Together these used 93 vCPU-minutes."]}}